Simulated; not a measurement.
{"formula": "ZnPtTaO6", "space_group": "P4_2nm", "property": "band gap", "method": {"name": "HSE06, without phonons or spin–orbit coupling", "program": "dft", "known_error": "We have no test on such magnets, and in our tests on 44 magnetic insulators of 3d metals HSE06 missed the measured gap by 0.7 eV on average."}, "notes": ["The least direct gap is taken within one spin.", "HSE06's band edges were sought on its k-mesh, at points where the ground state's bands lie at or near their edges, and where its own levels pointed to a narrower gap. So a place that symmetry doesn't fix is usually taken from those bands, and is only rough.", "HSE06 with spin–orbit coupling isn't set up here for magnets.", "Spin–orbit coupling, which is left out, may change this gap.", "Coordinates of k are in the reciprocal axes of the conventional cell.", "The remaining notes are on the crystal's structure and ground state.", "Without a U, r²SCAN can turn an insulating oxide or halide with moments into a metal.", "r²SCAN can give a metal moments that are too large, or that the real one lacks, and can choose the wrong order."], "caution": "Some of these results are doubtful; see the notes after them.", "structure": {"cell": {"a": 4.664, "c": 9.258}, "sites": [["Zn", "2a", 0, 0, 0], ["Pt", "2a", 0, 0, 0.3328], ["Ta", "2a", 0, 0, 0.6691], ["O", "4c", 0.1889, 0.1889, 0.5008], ["O", "4c", 0.1982, 0.1982, 0.1735], ["O", "4c", 0.205, 0.205, 0.8243]], "relaxed_in": "r²SCAN", "starting_structure": "a calculated one from the Alexandria database"}, "values": {"band_gap_eV": 0.07, "gap_type": "indirect", "valence_top_at": "Z", "conduction_bottom_at": "Γ", "least_direct_gap_eV": 0.15, "least_direct_gap_at": "near k = (0, 0, 0.28)", "band_gap_with_spin_orbit_eV": null, "sizes_of_the_largest_moments_within_atomic_spheres_μB": {"Pt": 0.33, "O": 0.14}}, "ground_state": {"method": "r²SCAN", "program": "dft", "energy_above_hull_meV_per_atom": 91, "band_gap_eV": 0.0, "band_gap_with_spin_orbit_eV": 0.0, "magnetic_order": "ferromagnetic"}, "notes_on_the_results": {"notes": ["Both edges belong to the minority spin.", "HSE06 can hold up moments and open a false gap in a compound of a 4d or 5d metal that is really a metal, as many ruthenates and molybdates are.", "The remaining notes are on the crystal's structure and ground state.", "Spin–orbit coupling takes the ground state's density of states at the Fermi level from 0.30 to 0.55 per eV per atom. So large a change may come from a sharp peak, and is then unreliable.", "Spin–orbit coupling takes the ground state's largest spin moment from 0.28 to 0.15 μB."]}, "run_times": {"this_property": ["HSE06 single point with band energies, 4 runs (18 atoms, 64 k-points, spin-polarised): from 48 s to 92 s (both of those: bands at 6 k-points) on 16 vCPUs (AMD EPYC), summing to 4.4 min.", "PBEsol+U single point (18 atoms, 18 k-points, spin-polarised): 11 s on 4 vCPUs (AMD EPYC).", "HSE06 single point (18 atoms, 64 k-points, spin-polarised): 81 s on 16 vCPUs (AMD EPYC).", "Together these used 93 vCPU-minutes."]}}